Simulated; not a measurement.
{"formula": "LiClO4", "space_group": "Pnma", "property": "spin–orbit splittings at the band edges", "method": {"name": "r²SCAN with spin–orbit coupling", "program": "dft", "known_error": "In our tests on 11 semiconductors with no atom heavier than tellurium, r²SCAN's split-off energies were typically 5% under the measured ones (in Carrier and Wei, arXiv:cond-mat/0403409), while its gaps are usually too narrow, and its spin splittings have had only one test against measurement (Sakano et al., arXiv:1205.3005)."}, "notes": ["The bands, and so the gap, were made self-consistent with spin–orbit coupling, with no atom moved.", "The crystal has an inversion, which with time reversal keeps every level twofold, so no band's spins are split.", "Coordinates of k are in the reciprocal axes of the conventional cell.", "The remaining notes are on the crystal's structure and ground state.", "The gap in r²SCAN is typically 20 to 30% too narrow, by our tests."], "caution": "The crystal's structure or ground state is in some doubt; see the notes after the results.", "structure": {"cell": {"a": 8.653, "b": 6.776, "c": 4.826}, "sites": [["Li", "4a", 0, 0, 0], ["Cl", "4c", 0.1823, 0.25, 0.4642], ["O", "4c", 0.1301, 0.25, 0.7487], ["O", "4c", 0.3508, 0.25, 0.4545], ["O", "8d", 0.128, 0.0746, 0.3274]], "relaxed_in": "r²SCAN", "starting_structure": "a measured one from the Crystallography Open Database"}, "values": {"r²SCAN_gap_without_the_coupling_eV": 7.0, "r²SCAN_gap_with_the_coupling_eV": 7.0, "valence_top_at": "zone-boundary point k = (0, 0.5, 0)", "conduction_bottom_at": "Γ", "valence_spin_splitting_meV": 0, "valence_spin_splitting_coefficient_α_eV_Å": 0, "conduction_spin_splitting_meV": 0, "conduction_spin_splitting_coefficient_α_eV_Å": 0}, "ground_state": {"method": "r²SCAN", "program": "dft", "energy_above_hull_meV_per_atom": 64, "magnetic_order": "none"}, "notes_on_the_results": {"notes": ["Without the coupling, neither edge is a threefold level that lies clear of the other bands, so no split-off energy is given.", "The remaining notes are on the crystal's structure and ground state.", "Learned potentials relaxed some other structures of this formula and put them higher, and DFT didn't calculate them, so one may still be lower."]}, "run_times": {"this_property": ["r²SCAN+SOC single point with band energies (24 atoms, 36 k-points, with a search for the band edges over many further k-points): 14 s on 16 vCPUs (AMD EPYC)."]}}